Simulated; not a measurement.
{"formula": "K2PbPuTe4", "space_group": "P2/m", "property": "orbital make-up of the electronic states", "method": {"name": "r²SCAN+rVV10, with Löwdin's projections of the states", "program": "our DFT code", "known_error": "In our tests on 61 crystals, our DFT code and VASP agreed within 0.05 eV on a centre and 1 point on a share nine times in ten, but another choice of orbitals often changes a share by 10 to 60% of itself, and typically moves a centre by 0.1 eV, or by 0.3 for an early metal's d and 0.7 for a metal's p."}, "notes": ["Our DFT code projects the states on free atoms' orbitals, made orthogonal by Löwdin's method, and our own script averages over energy, so counts and shares are approximate.", "A shell's centre is the mean energy of the middle 80% of its filled states, over all its element's atoms, and its marks are the means around their 10% and 90% points. Its count includes its share of the bonds, so a formally empty shell has one too.", "In reality the 5f states of Pu are much changed by spin–orbit coupling and by correlation, which are left out, so their figures are only a rough guide.", "The shares of the highest filled and the lowest empty state are means over any states that are degenerate with them. Those within 0.3 eV can differ, since a flatter band nearby can outweigh that state.", "The rest of the states lies in shells that aren't named, such as most elements' outer s, or in no orbital, as between the atoms. Most metals' empty p shells aren't projected on, so their neighbours' counts and shares take in part of that weight.", "The d shell of Pu is wide enough to take in part of the neighbours' states, so its weight in the filled states can be too high.", "These states are calculated without spin–orbit coupling, which would split Pb 6p and Te 5p.", "The remaining notes are on the crystal's structure and ground state.", "A partly filled 5f shell has several states in r²SCAN, and a calculation can end in one that is up to 0.1 eV per atom above the lowest, with another gap and another ranking of the magnetic orders.", "Without spin–orbit coupling, the gap in r²SCAN+rVV10 of a compound of Pb, Bi or Po can be far wider than the real one, as it is in PbTe and Bi₂Te₃.", "r²SCAN+rVV10 can choose the wrong magnetic order, or give one to a crystal that really has none."], "caution": "The crystal's structure or ground state is in some doubt; see the notes after the results.", "structure": {"cell": {"a": 7.984, "b": 4.586, "c": 8.437, "beta": 107.91}, "sites": [["K", "1a", 0, 0, 0], ["K", "1e", 0.5, 0.5, 0], ["Pb", "1f", 0, 0.5, 0.5], ["Pu", "1g", 0.5, 0, 0.5], ["Te", "2m", 0.2558, 0, 0.7148], ["Te", "2n", 0.2751, 0.5, 0.289]], "relaxed_in": "r²SCAN+rVV10", "starting_structure": "a calculated one from the Alexandria database"}, "values": {"filled_shells": {"K 3p": {"electrons_per_atom": 6.0, "centre_eV": -13.75, "lower_mark_eV": -14.0, "upper_mark_eV": -13.5}, "Pb 6s": {"electrons_per_atom": 1.9, "centre_eV": -6.97, "lower_mark_eV": -9.8, "upper_mark_eV": -1.2}, "Pb 6p": {"electrons_per_atom": 1.8, "centre_eV": null, "lower_mark_eV": null, "upper_mark_eV": -1.2}, "Pu 6d": {"electrons_per_atom": 2.3, "centre_eV": null, "lower_mark_eV": null, "upper_mark_eV": -0.9}, "Pu 5f": {"electrons_per_atom": 5.2, "centre_eV": -1.32, "lower_mark_eV": -1.9, "upper_mark_eV": -0.4}, "Te 5s": {"electrons_per_atom": 1.7, "centre_eV": -10.08, "lower_mark_eV": -10.6, "upper_mark_eV": -8.7}, "Te 5p": {"electrons_per_atom": 4.6, "centre_eV": -1.51, "lower_mark_eV": -2.8, "upper_mark_eV": -0.5}}, "shares_within_0.3_eV_of_the_valence_band_top_percent": {"Te 5p": 59, "Pu 5f": 24, "Pb 6s": 10, "Pu 6d": 5, "Pb 6p": 1, "the rest": 2}, "shares_within_0.3_eV_of_the_conduction_band_bottom_percent": {"Pu 5f": 68, "Te 5p": 27, "Pb 6s": 1, "Pu 6d": 1, "Pb 6p": 1, "the rest": 2}, "shares_of_the_highest_filled_state_percent": {"Te 5p": 72, "Pu 5f": 15, "Pb 6s": 11, "the rest": 2}, "shares_of_the_lowest_empty_state_percent": {"Pu 5f": 70, "Te 5p": 25, "Pb 6s": 1, "Pu 6d": 1, "the rest": 2}}, "ground_state": {"method": "r²SCAN+rVV10", "program": "our DFT code", "energy_above_hull_meV_per_atom": 24, "magnetic_order": "antiferromagnetic"}, "notes_on_the_results": {"notes": ["Part of Pb 6p lies far down, among the s bands, which pull its lower mark down to −9.6 eV, and can pull its centre too, which comes out at −2.96 eV, so neither is given as a value.", "Part of Pu 6d lies far down, among the s bands, which pull its lower mark down to −10.1 eV, and can pull its centre too, which comes out at −3.24 eV, so neither is given as a value.", "Energies are from the valence-band top, and states are counted down to −12 eV, or −17 for K 3p, Pb 6s, Pb 6p, Pu 6d, Te 5s and Te 5p. A shell may have gaps between its marks, so its centre is a mean and needn't be a level. Weight in a distant band can pull a mark far out, and the centre too.", "The highest energy at which K 3p holds most of the states is −13.51 eV, and the next band begins 2.35 eV above that.", "The remaining notes are on the crystal's structure and ground state.", "The ground state's moments on plutonium are the spins alone, without the orbital moments that spin–orbit coupling brings. The real moments on plutonium, and their order, may be quite different, or they may vanish."]}, "run_times": {"this_property": ["Our DFT code, r²SCAN+rVV10 single point with density of states (16 atoms, 4×4×4 k-mesh, 448-point k-mesh for the density of states, spin-polarised): 17 min on 16 vCPUs (Intel Xeon)."]}}